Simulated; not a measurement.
{"formula": "MgSb2Te4", "space_group": "C2/m", "property": "electric field gradients and quadrupole couplings", "method": {"name": "r²SCAN+rVV10", "program": "dft", "known_error": "In our tests on 74 crystals, 83 quadrupole couplings of various elements lay typically 10% from the measured ones, and within 25% four times in five, though small ones can be far off."}, "notes": ["The gradients are for atoms at rest. Vzz is the tensor's principal value of largest size. A coupling is the size of eQVzz/h, for the isotope's tabulated quadrupole moment Q (Stone, IAEA, INDC(NDS)-0833, 2021). A site's number counts its element's sites in the structure's order.", "Spin–orbit coupling is left out, which can move the gradients at and beside Sb and Te. In our tests it moved some heavy elements' by next to nothing, and Bi's in Bi₂Se₃ by over half.", "The remaining notes are on the crystal's structure and ground state.", "Without spin–orbit coupling, a narrow gap in r²SCAN+rVV10 of a compound of Sb, Te, Hg or Tl can be too wide as well as too narrow.", "With spin–orbit coupling a gap in r²SCAN+rVV10 is usually too narrow, so it needn't be nearer the real one than the gap without."], "caution": "Some of these results are doubtful; see the notes after them.", "structure": {"cell": {"a": 15.668, "b": 4.266, "c": 7.464, "beta": 116.71}, "sites": [["Mg", "2a", 0, 0, 0], ["Sb", "4i", 0.2587, 0, 0.2743], ["Te", "4i", 0.1182, 0, 0.4542], ["Te", "4i", 0.3806, 0, 0.0387]], "relaxed_in": "r²SCAN+rVV10", "starting_structure": "a calculated one from the Alexandria database"}, "values": {"sites": {"Mg": {"Vzz_1e21_V_per_m2": 0.88, "asymmetry": 0.14, "isotope": "25Mg", "quadrupole_coupling_size_MHz": 4.23, "highest_NQR_line_MHz": 1.26}, "Sb": {"Vzz_1e21_V_per_m2": 3.07, "asymmetry": 0.6, "Vzz_axis": "at 58° to its shortest bond (to Te)", "isotope": "121Sb", "quadrupole_coupling_size_MHz": 40.2, "highest_NQR_line_MHz": 11.4}, "Te1": {"Vzz_1e21_V_per_m2": -6.83, "asymmetry": 0.11}, "Te2": {"Vzz_1e21_V_per_m2": 1.97, "asymmetry": 0.85}}}, "ground_state": {"method": "r²SCAN+rVV10", "program": "dft", "energy_above_hull_meV_per_atom": 52, "magnetic_order": "none"}, "notes_on_the_results": {"notes": ["By Löwdin's projections, Sb's p orbital along the axis of Vzz holds 0.88 electrons, and the two across it 0.90 each on average. These counts move charge from anions to cations, so they compare only between sites with like neighbours, and to about 0.03 electron. In our tests an imbalance of under 0.2 electron followed the gradient poorly.", "Where the asymmetry is near 1, Vzz's sign and axis say little.", "The remaining notes are on the crystal's structure and ground state.", "Another structure of this formula, one from Alexandria in space group R-3m, lies 38 meV per atom below the crystal."]}, "run_times": {"this_property": ["r²SCAN+rVV10 single point with electric field gradients (7 atoms, 200 k-points): 20 s on 4 vCPUs (AMD EPYC).", "r²SCAN+rVV10 single point (7 atoms, 200 k-points): 29 s on 4 vCPUs (AMD EPYC).", "Together these used 3.3 vCPU-minutes."]}}